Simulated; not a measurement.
{"formula": "ZnSnAs2", "space_group": "I-42d", "property": "relaxed structure and ground state", "method": {"name": "r²SCAN+D4", "program": "dft", "in_general": "The crystal is relaxed with density functional theory in a plane-wave PAW code, using r²SCAN+D4, with spin. That is r²SCAN, a meta-GGA functional, with the D4 correction for dispersion forces. DFT starts from a learned potential's guess (PET-MAD or PET-OMat) where that lies near the starting structure, and from the starting structure too where the guess goes far. A few collinear magnetic orders are tried wherever a moment survives, and the relaxation keeps the starting symmetry unless such an order lowers it. All this is at 0 K, for perfectly ordered crystals, without zero-point energy, spin–orbit coupling or a Hubbard U. D4 adds an attraction between pairs of atoms, whose strength goes by their elements, their numbers of neighbours and their estimated charges, and a term for triples. For many elements the pairs' strength can change abruptly with the number of neighbours, which put steps of up to 40 meV per atom in the energies of their measured crystals as we scaled the cells. Such steps turned up with Be, Na, Mg, K, Ca, Cr, Mn, Fe, Co, Ni, Rb, Sr, Tc, Ru, Pd, In, Sn, Cs, Ba, Eu, Re, Os, Tl and Pb, though seldom with some of them. Smaller ones, of up to about 7 meV per atom, also turned up with some of the other elements, most often Mo and W."}, "notes": ["The dispersion term of r²SCAN+D4 can change abruptly with an atom's number of neighbours. As we scaled measured crystals' cells, this put steps of up to 7 meV per atom in the energies of some with Sn. We didn't check this crystal or its elements' references for such a step. One could make its cell and energy wrong."], "structure": {"cell": {"a": 5.843, "c": 11.72}, "sites": [["Zn", "4a", 0, 0, 0], ["Sn", "4b", 0, 0, 0.5], ["As", "8d", 0.2264, 0.25, 0.125]], "relaxed_in": "r²SCAN+D4", "starting_structure": "a measured one from the Crystallography Open Database", "before_relaxation": {"space_group": "I-42d", "cell": {"a": 5.851, "c": 11.702}, "sites": [["Zn", "4a", 0, 0, 0], ["Sn", "4b", 0, 0, 0.5], ["As", "8d", 0.237, 0.25, 0.125]]}}, "values": {"volume_Å3_per_atom": 25.01, "density_g_per_cm3": 5.54, "formation_energy_eV_per_atom": -0.258, "band_gap_eV": 0.39, "least_direct_gap_eV": 0.39, "magnetic_order": "none"}, "measured": ["Measured at an unlisted temperature: a = 5.851 Å and c = 11.702 Å (Pfister, Acta Crystallographica 16, 153, 1963; COD 2310651). The relaxed volume is 0.1% smaller. In the measured cell, the relaxed fractional coordinates put every atom within 0.07 Å of its measured place."], "notes_on_the_results": {"notes": ["Relaxed ZnSnAs₂: space group I-42d, 8 atoms in the primitive cell, 25.01 Å³ per atom, 5.54 g/cm³", "Neighbours: Zn has 4 As at 2.46 Å [ZnAs₄ tetrahedron]. Sn has 4 As at 2.61 Å [SnAs₄ tetrahedron]. As has 2 Zn at 2.46 Å and 2 Sn at 2.61 Å.", "Formation energy: −0.258 eV per atom, from hcp Zn (space group P6_3/mmc), grey Sn (space group Fd-3m) and grey As (space group R-3m).", "Magnetism: no moments survive from a start with parallel spins.", "Band gap (r²SCAN+D4): 0.39 eV, direct, at Γ."]}, "run_times": {"this_calculation": ["r²SCAN+D4 single point, 5 runs (8 atoms): from 5 s (75 k-points, light settings) to 33 s (75 k-points, spin-polarised) on 4 vCPUs (Intel Xeon), summing to 83 s.", "r²SCAN+D4 relaxation (8 atoms, 5×5×5 k-mesh, 4 steps): 43 s on 4 vCPUs (Intel Xeon).", "r²SCAN+D4 single point with band energies, 3 runs (8 atoms, 147 k-points): from 9 s (bands at 3 k-points) to 36 s (bands at 70 k-points) on 4 vCPUs (Intel Xeon), summing to 60 s.", "Together these used 12 vCPU-minutes."]}}